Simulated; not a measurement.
{"formula": "C8H9CoNO6", "space_group": "P-1", "property": "band gap and magnetic moments under pressure", "method": {"name": "r²SCAN+rVV10, from cells of slightly less and more volume with the shape and atoms relaxed, at 0 K", "program": "dft", "known_error": "In our tests of r²SCAN on nine mostly stiff crystals without moments, the gap's dE/d ln V was on average 1.0 eV from the measured one and its dE/dP 7 meV per GPa, though a soft crystal's error per GPa can be many times that, and those tests say nothing of a magnet's slopes."}, "notes": ["Its molecules, chains or layers are only weakly bound to one another, so the modulus, and any slope per GPa, is rough.", "The remaining notes are on the crystal's structure and ground state.", "Without a U, the gap in r²SCAN+rVV10 of a compound with moments on an open d shell can be several times too narrow.", "r²SCAN+rVV10 can choose the wrong magnetic order, or give one to a crystal that really has none."], "caution": "Some of these results are doubtful; see the notes after them.", "structure": {"cell": {"a": 6.436, "b": 7.943, "c": 10.179, "alpha": 113.31, "beta": 101.12, "gamma": 98.96}, "sites": [["N", "2i", 0.1351, 0.4538, 0.2024], ["H", "2i", 0.0149, 0.4071, 0.1046], ["H", "2i", 0.0686, 0.419, 0.2744], ["H", "2i", 0.1002, 0.2792, 0.5818], ["H", "2i", 0.1461, 0.1066, 0.3855], ["H", "2i", 0.1941, 0.8409, 0.8834], ["H", "2i", 0.2403, 0.2414, 0.7078], ["H", "2i", 0.266, 0.3482, 0.9546], ["H", "2i", 0.4027, 0.1249, 0.4352], ["H", "2i", 0.3978, 0.3824, 0.3942], ["Co", "2i", 0.2023, 0.7587, 0.3046], ["C", "2i", 0.2383, 0.7468, 0.6047], ["C", "2i", 0.3094, 0.3691, 0.1761], ["C", "2i", 0.331, 0.7797, 0.8657], ["C", "2i", 0.3788, 0.7721, 0.1108], ["C", "2i", 0.3622, 0.3231, 0.0417], ["C", "2i", 0.3832, 0.733, 0.7316], ["C", "2i", 0.4369, 0.3412, 0.2888], ["C", "2i", 0.4559, 0.7485, 0.9778], ["O", "2i", 0.0413, 0.7428, 0.6009], ["O", "2i", 0.1213, 0.2979, 0.6849], ["O", "2i", 0.1733, 0.7483, 0.0953], ["O", "2i", 0.2553, 0.0464, 0.415], ["O", "2i", 0.3253, 0.7538, 0.5038], ["O", "2i", 0.5051, 0.8034, 0.2341]], "relaxed_in": "r²SCAN+rVV10", "starting_structure": "a measured one from the Crystallography Open Database"}, "values": {"gap_slope_with_pressure_meV_per_GPa": -32.9, "gap_slope_with_log_volume_eV": 0.74, "least_direct_gap_slope_with_log_volume_eV": 0.72, "log_moment_slope_with_log_volume": -0.02, "hydrostatic_bulk_modulus_GPa": 22.5}, "ground_state": {"method": "r²SCAN+rVV10", "program": "dft", "energy_above_hull_meV_per_atom": 127, "band_gap_eV": 1.82, "magnetic_order": "antiferromagnetic"}, "notes_on_the_results": {"notes": ["With 2% less and more volume (steps of 0.02 in ln V), and the shape and atoms relaxed, in the same magnetic order, the pressure changes by +0.49 and −0.41 GPa, which is a bulk modulus of 22.5 GPa. Each 1% of volume changes a by 0.10%, b by 0.74% and c by 0.07%, and the angles too.", "The r²SCAN+rVV10 gap changes by −15 meV when squeezed and by +15 meV when stretched, so dE/d ln V is 0.74 eV and dE/dP is −32.9 meV per GPa.", "The gap stays direct, so the least direct gap has nearly the same slope.", "The integral of the spin density's size, which is 0.13 μB per atom, changes by +0.03% when squeezed and by −0.03% when stretched, so d ln m/d ln V is −0.02.", "A slope of under 1 eV in the volume is within the method's error, so even its sign is unsure."]}, "run_times": {"this_property": ["r²SCAN+rVV10 relaxation in a fixed cell, 11 runs (50 atoms, 96 k-points, spin-polarised): from 3.8 min (4 steps) to 9.2 min (8 steps) on 16 vCPUs (AMD EPYC), summing to 70 min.", "r²SCAN+rVV10 single point with band energies, 3 runs (50 atoms, 96 k-points, spin-polarised): from 2.3 min (bands at 80 k-points) to 2.7 min (bands at 77 k-points) on 16 vCPUs (AMD EPYC), summing to 7.5 min.", "Together these used 21 vCPU-hours."]}}